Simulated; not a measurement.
{"formula": "Sc2ZrGa2", "space_group": "P4/mbm", "property": "magnetic ordering temperature, exchange couplings and magnons", "method": {"name": "r²SCAN linear response, with a classical Monte Carlo", "program": "The DFT code and UppASD 6.0.2"}, "notes": ["The spins are turned slightly, with all the electrons free to relax, and the energy is mapped on E = −Σ J e·e over pairs of unit vectors, so a positive J favours parallel spins.", "The model leaves out anisotropy, which can hold a collinear order against a small gain.", "The Curie–Weiss temperature is much rougher than an ordering temperature, and can have the wrong sign where couplings compete.", "A coupling's neighbours are the number of such pairs that an atom of its first site has, on average.", "The remaining notes are on the crystal's structure and ground state.", "r²SCAN can give a metal moments that are too large, or that the real one lacks, and can choose the wrong order."], "caution": "Some of these results are doubtful; see the notes after them.", "structure": {"cell": {"a": 7.562, "c": 3.536}, "sites": [["Sc", "4g", 0.1759, 0.6759, 0], ["Zr", "2b", 0, 0, 0.5], ["Ga", "4h", 0.3762, 0.8762, 0.5]], "relaxed_in": "r²SCAN", "starting_structure": "a calculated one from the Alexandria database"}, "values": {"curie_temperature_K": null, "mean_field_temperature_K": null, "curie_weiss_temperature_K": 141, "model_keeps_the_order": false, "magnon_bandwidth_meV": null, "mean_spins_with_what_they_induce_μB": {"Zr": 1.94}, "chief_couplings": [{"pair": "Zr–Zr", "distance_Å": 3.54, "neighbours": 2, "J_meV": 8.4}, {"pair": "Zr–Zr", "distance_Å": 5.35, "neighbours": 4, "J_meV": 1.9}, {"pair": "Zr–Zr", "distance_Å": 6.41, "neighbours": 8, "J_meV": -3.5}, {"pair": "Zr–Zr", "distance_Å": 7.56, "neighbours": 4, "J_meV": 2.4}, {"pair": "Zr–Zr", "distance_Å": 8.35, "neighbours": 8, "J_meV": 4.6}, {"pair": "Zr–Zr", "distance_Å": 11.88, "neighbours": 8, "J_meV": 2.0}]}, "ground_state": {"method": "r²SCAN", "program": "dft", "energy_above_hull_meV_per_atom": 94, "magnetic_order": "ferromagnetic"}, "notes_on_the_results": {"notes": ["In this calculation it is a metal. The moment on Sc (0.40 μB) counts as induced, and not as a spin. Induced moments are by Hirshfeld's partitioning.", "All of one atom's couplings add up to: Zr +36.3 meV. The model fades them out between 12 and 24 Å, and each sum is of the faded ones, though the chief couplings are given whole. Couplings that aren't listed change these sums markedly.", "Cooled in UppASD, the model ends in a spiral with a period of about 7.4 Å, 30 meV per spin below this order. That gain is 61.9% of the cooled state's energy. In that state the Zr–Zr pairs at 5.35 Å that are parallel in this order have a mean cosine of −1.00, and the Zr–Zr pairs at 6.41 Å that are parallel in this order have a mean cosine of −0.79.", "In a classical Monte Carlo (UppASD) the cooled state orders at 323 K, against 369 K in mean field. Since that state isn't the collinear order that was calculated, neither of its temperatures is given as a value. Couplings from small turns may not hold so far from the calculated order, so they suggest only that turning some spins would lower it.", "The response is on a k-mesh of 500 points, with a smearing of 0.1 eV.", "A metal's distant couplings converge slowly. In our test on 142 metals of up to 16 atoms, by the force theorem, a k-mesh 1.5 times as fine, with the couplings faded out by 36 Å, changed the mean-field temperature by a median 1%. It changed those stiffnesses and magnon speeds that we would give as values by a median 3%, and one in ten by over 14%, and it reversed the order's stability against small turns in 9 of the metals."]}, "run_times": {"this_property": ["r²SCAN single point (10 atoms, 72 k-points, spin-polarised, light settings): 7 s on 4 vCPUs (AMD EPYC).", "r²SCAN single point with exchange couplings (10 atoms, 500 k-points, spin-polarised): 14 min on 16 vCPUs (Intel Xeon).", "UppASD, classical Heisenberg Monte Carlo temperature scan with the model's ground state (2 spins and 584 couplings per cell, supercells of some thousands of spins): 6.4 min on 2 vCPUs (AMD EPYC).", "Together these used 4.0 vCPU-hours."]}}